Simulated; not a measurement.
{"formula": "CuAlSe2", "space_group": "I-42d", "property": "self-trapping of a carrier as a small polaron", "of": {"carrier": "electron"}, "method": {"name": "r²SCAN supercell at one k-point, searched from several distortions in PBEsol, with the carrier's self-interaction avoided by taking its energy from an orbital of the distorted, neutral cell and its forces from a run with a twentieth of it, and corrected for the cell's size", "program": "VASP 6.6.1, with our DFT code for the permittivities, and pydefect 0.10.1 for the correction", "known_error": "In 34 cases in oxides and halides, of which only three were free holes, it agreed with measurement on whether a carrier traps itself."}, "notes": ["A starting distortion around a single atom was calculated for Cu and Al, and for no other element.", "The remaining notes are on the crystal's structure and ground state.", "r²SCAN puts Cu's and Ag's filled d levels too high, so such a compound's gap is typically 0.6 to 1.1 eV too narrow, and can close."], "structure": {"cell": {"a": 5.595, "c": 11.046}, "sites": [["Cu", "4a", 0, 0, 0], ["Al", "4b", 0, 0, 0.5], ["Se", "8d", 0.2526, 0.25, 0.125]], "relaxed_in": "r²SCAN", "starting_structure": "a measured one from the Crystallography Open Database"}, "values": {"trapping_energy_eV": 0.0}, "ground_state": {"method": "r²SCAN", "program": "our DFT code", "energy_above_hull_meV_per_atom": 0, "magnetic_order": "none"}, "notes_on_the_results": {"notes": ["The supercell has 48 atoms, and its images lie 10.4 Å apart. In that cell, at one k-point, VASP relaxed three starting distortions with PBEsol, in which none bound the electron, and then the likeliest of them with r²SCAN. In r²SCAN, at that k-point, the undistorted cell's lowest empty orbital is 60% on Se, 24% on Al and 16% on Cu, counting only what lies within spheres about the atoms, which would miss much of it if it is s-like.", "No self-trapped electron was found. Held on and around one Al (one with 4 Se neighbours), it costs 1.10 eV more than a free electron at the conduction-band bottom, and is on the verge of spreading out. So the trapping energy is given as 0. A large polaron, wider than the cell, isn't ruled out."]}, "run_times": {"this_property": ["Our DFT code, r²SCAN single point (8 atoms, 75 k-points): 9 s on 4 vCPUs (Intel Xeon).", "Our DFT code, r²SCAN DFPT Γ-point phonons, permittivity and Born charges with their ground state (8 atoms, 5×5×5 k-mesh, 6×6×6 k-mesh for the field's response in a reduced basis): 4.8 min on 16 vCPUs (Intel Xeon).", "pydefect, finite-size charge corrections: 3 s on 4 vCPUs (AMD EPYC)."]}}